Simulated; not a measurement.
{"formula": "CrPO4", "space_group": "Cmcm", "property": "Bader charges", "method": {"name": "r²SCAN+U (U = 1 eV on Cr), with Bader's analysis of the density", "program": "our DFT code", "known_error": "In our tests on over 100 crystals, our DFT code's and VASP's mean charges of an element differed by 0.01 e in the median, and by about 0.3 e at most, in perchlorates, where our DFT code's match a calculation with all the electrons."}, "notes": ["A Bader charge is not an oxidation state: in a salt it's usually smaller, and in an alloy it also counts how the atoms share the space.", "Our own script averages the atoms' charges, and gives any maximum of the density on a bond between two like atoms of a non-metal or metalloid to those atoms.", "The remaining notes are on the crystal's structure and ground state.", "In our tests on oxides, the gap in r²SCAN with a U missed measured ones by 0.5 eV on average, and was about as often too wide as too narrow.", "r²SCAN+U can choose the wrong magnetic order, or give one to a crystal that really has none."], "values": {"mean_charges_e": {"Cr": 1.98, "P": 3.88, "O": -1.47}, "mean_basin_volumes_Å3": {"Cr": 7.8, "P": 2.8, "O": 12.9}}, "structure": {"cell": {"a": 5.174, "b": 7.778, "c": 6.166}, "sites": [["Cr", "4a", 0, 0, 0], ["P", "4c", 0, 0.3498, 0.25], ["O", "8f", 0, 0.2462, 0.0437], ["O", "8g", 0.2462, 0.4699, 0.25]], "relaxed_in": "r²SCAN+U (U = 1 eV on Cr)", "starting_structure": "a calculated one from the Materials Project"}, "ground_state": {"method": "r²SCAN+U", "program": "our DFT code", "energy_above_hull_meV_per_atom": 0, "magnetic_order": "antiferromagnetic"}, "run_times": {"this_property": ["Our DFT code, r²SCAN+U single point with Bader charges (24 atoms, 144 k-points, spin-polarised): 25 s on 16 vCPUs (AMD EPYC)."]}}